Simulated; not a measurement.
{"step": "Ti(CH3CH(CH3)O)(NH)* → Ti(CH3CH(CH3)OH)N*", "face": "TiN(100)", "about": "Part of a network of reactions for the thermal atomic layer deposition of TiN on itself. The slab was cut from the crystal at rev-vdW-DF2's lattice (a = 4.230 Å), and is 6.4 Å thick, with its lowest 50% of atoms held and N and Ti outermost. In rev-vdW-DF2 it had the lowest surface energy of 6 endings with the film's own formula, of 6 low-index faces that aren't polar, each in its smallest cell. In rev-vdW-DF2's tests of this slab with Cl, CO and an adatom, a finer k-mesh than the energies' moved an energy of adsorption by up to 0.03 eV (1.4%), a wider cell (where the site was the same) by 0.010 eV (0.5%), and more held layers by 0.12 eV (6.2%), where the percentages are of those energies' mean size. Its low work function can bring the program's warning of density in the vacuum, but 7.5 Å more vacuum moved the energies of NH₃, NH₂ and Br by under 0.001 eV (0.1% of their binding). Vibrations are taken on a rigid slab, so by the reduced mass the stretch of a bond to one of its N, other than H's, can be a quarter or more too low.", "method": "Plane-wave PAW DFT in our DFT code. rev-vdW-DF2 made the structures and vibrations, from starts that learned potentials proposed, and r²SCAN+rVV10, optB88-vdW and RPBE are single points on those structures. optB88-vdW is close kin to rev-vdW-DF2, so their agreement shows little, and RPBE has no dispersion, so it binds large fragments too weakly. A star marks what is adsorbed. Each fragment is alone in its cell on a clean face, where a film that grows is crowded and rough. Energies are electronic, with no zero-point energy unless they say so. The slab is Ti48N48, with its lowest 48 atoms held, in a cell of 1.07 nm² by 25 Å, with a dipole correction. Its k-mesh is 2×2 shifted for structures and 3×3 for energies, which are extrapolated from a Gaussian smearing of 0.2 eV. Each energy had a search for lower electronic states. rev-vdW-DF2's also tested for a magnet, and the other methods have spin only where it found one. Wavenumbers are with the slab held still, so by the reduced mass the stretch of a bond to one of its atoms is too low, by up to about half where that atom is much the lighter. Reactants and products are each at their lowest found, and apart, from runs that aren't among those timed here. Atoms count as bonded within 1.22 times the sum of their covalent radii plus 0.1 Å, and hollows of different stacking aren't told apart.", "search": "The learned potential PET-MAD began 18 scans and 40 guesses with the bonds half made, and refined the lowest, which it also tried at 24 other places. Another learned potential climbed from 32 copies of the lowest tops. DFT tried 4 of the lowest paths, and a lower one may exist. Moves between sites and conformers are taken to be faster than the step. One calculator jumped between all these structures, which is the likely cause of any warning on its trajectory's energy.", "known_errors": ["Against 15 barriers of small molecules on Ru, Rh, Ir and NiAl, derived from measurements (three are those of functionals that match molecular beams, one of them RPBE), the mean absolute error was 0.41 eV (46% of the mean size) in rev-vdW-DF2, 0.50 (55%) in r²SCAN+rVV10, 0.35 (39%) in optB88-vdW and 0.16 (18%) in RPBE. On average rev-vdW-DF2 put the 7 from the gas 0.56 eV (77%) too low, the 5 splittings on the surface 0.29 eV (31%) too low and the 3 recombinations 0.28 eV (22%) too high. In rev-vdW-DF2, 29 differences between them of over 0.2 eV (0.87 on average) were 58% off, and 86% had the right sign. So rev-vdW-DF2 missed our pass mark (0.2 eV and 25%, with differences under 50% off and 85% right in sign). RPBE met it. Trends between faces are barely tested. No measured case had a halogen, a precursor or a large ligand, or was on Mo or a silicide.", "In all 26 whole reactions that were checked against tabulated enthalpies (of metal halides, carbonyls and RuO₄), all four methods put the way from the gaseous precursor to the film too far uphill, by a mean 1.6 to 1.9 eV a molecule (47% to 57% of the mean size). Their spread doesn't show this error, and how it's shared among the steps is unknown.", "A random 162 steps were searched again on PET-MAD alone, about three times as hard and from another seed. In rev-vdW-DF2 its top was over 0.1 eV lower (about 14% of a typical barrier) in 24, and that much higher in 11. Only 10 of the lower ones were converged saddles that lead to the products, and those were at most 0.5 eV lower.", "As a test of the program alone, VASP made r²SCAN+rVV10 single points on the same structures for 1099 steps of smaller fragments without spin. Its barriers differed from our DFT code's by a mean 0.004 eV (0.6% of their mean size), and by at most 0.03."], "outcome": "The top is a saddle that was converged on DFT's forces, with a negative curvature along its mode. DFT relaxations from its two sides gave the structures before and after it. Those could stop at 0.05 eV/Å, so either may be a shelf and no true minimum.", "top_above_the_reactants_eV": {"rev-vdW-DF2": 2.28, "r²SCAN+rVV10": 2.46, "optB88-vdW": 2.35, "RPBE": 2.06, "range": "0.40 eV, 17% of their mean size (0.18 eV without RPBE)"}, "reaction_energy_eV": {"rev-vdW-DF2": 1.99, "r²SCAN+rVV10": 2.16, "optB88-vdW": 2.04, "RPBE": 1.7, "range": "0.46 eV, 23% of their mean size (0.17 eV without RPBE)", "signs": "agree"}, "rates": {"about": "By transition-state theory, at kT/h over the highest in free energy of the top and the two sides, with no tunnelling, diffusion or count of equivalent paths. Where two fragments meet, a constant is per site, and is to be multiplied by both coverages. The adsorbate's atoms vibrate harmonically on a rigid slab, with imaginary modes and those under 50 cm⁻¹ raised to that, which understates the entropy of what is loosely bound.", "°C": [200, 300, 400], "forward": {"rev-vdW-DF2_zero_point_change_to_the_top_eV": -0.08, "rev-vdW-DF2_prefactor_over_the_top_at_300_°C_per_s": "6.0e+12", "log10_rate_constant_per_s": {"rev-vdW-DF2": [-10.7, -6.6, -3.7], "r²SCAN+rVV10": [-12.6, -8.1, -5.0], "optB88-vdW": [-11.5, -7.3, -4.3], "RPBE": [-8.3, -4.6, -2.0], "range": [4.3, 3.5, 3.0], "range_without_RPBE": [1.9, 1.5, 1.3]}}, "backward": {"rev-vdW-DF2_zero_point_change_to_the_top_eV": -0.14, "rev-vdW-DF2_prefactor_over_the_top_at_300_°C_per_s": "3.3e+12", "log10_rate_constant_per_s": {"rev-vdW-DF2": [10.9, 11.2, 11.4], "r²SCAN+rVV10": [10.8, 11.1, 11.3], "optB88-vdW": [10.6, 10.9, 11.2], "RPBE": [10.2, 10.6, 10.9], "range": [0.7, 0.6, 0.5], "range_without_RPBE": [0.3, 0.3, 0.2]}}}, "in_rev-vdW-DF2": {"apart": {"Ti(CH3CH(CH3)O)(NH)*": "Ti to 1 N and 4 Ti; O to 1 Ti; N to 1 Ti", "Ti(CH3CH(CH3)OH)N*": "Ti to 1 N and 4 Ti; N to 1 Ti"}, "along_the_path": {"before": {"eV_against_the_top_on_the_structures_mesh": -1.98, "parting_N13–H14_Å": 1.02, "forming_O12–H14_Å": 3.89, "bonded": "Ti to 1 N and 4 Ti; N to 1 Ti"}, "top": {"eV_against_the_top_on_the_structures_mesh": 0.0, "parting_N13–H14_Å": 1.41, "forming_O12–H14_Å": 1.19, "bonded": "Ti to 1 N and 4 Ti; N to 1 Ti"}, "after": {"eV_against_the_top_on_the_structures_mesh": -0.28, "parting_N13–H14_Å": 2.73, "forming_O12–H14_Å": 0.98, "bonded": "Ti to 1 N and 4 Ti; N to 1 Ti"}}, "at_the_top": {"bonds_to_the_slab_Å": {"Ti1–N(s)": [1.95], "Ti1–Ti(s)": [2.76, 2.89, 3.11, 3.17], "N13–Ti(s)": [1.91]}, "own_bonds_Å": {"C2–C6": 1.52, "C6–C8": 1.53, "Ti1–O12": 2.07, "C6–O12": 1.44, "Ti1–N13": 1.79, "Ti1–H14": 1.93, "O12–H14": 1.19}, "bader_charge_e": -0.13, "bader_charges_e": {"Ti1": 1.26, "C2": 0.02, "C6": 0.51, "C8": 0.01, "O12": -1.15, "N13": -1.27}, "work_function_eV": {"clean": 3.17, "with_it": 3.41}, "d_band_centre_of_the_bonded_atoms_when_clean_eV": 0.79, "largest_move_of_a_slab_atom_Å": 0.32, "wavenumbers_cm-1": "1247i 51 54 62 82 121 160 193 221 239 262 273 353 430 453 488 655 730 823 901 917 944 1050 1115 1137 1151 1314 1321 1342 1356 1418 1426 1433 1448 1776 2897 2917 2923 2988 2995 3013 3016", "structure_Å": "Ti1 0.00 0.00 1.97; C2 1.51 -2.68 4.06; H3 1.74 -2.71 2.98; H4 2.16 -1.92 4.53; H5 1.75 -3.66 4.50; C6 0.04 -2.33 4.27; H7 -0.18 -2.30 5.35; C8 -0.89 -3.34 3.60; H9 -0.68 -3.37 2.52; H10 -1.94 -3.07 3.75; H11 -0.73 -4.35 4.02; O12 -0.20 -1.01 3.76; N13 -1.78 -0.20 2.05; H14 -1.24 -0.82 3.20; Ti(s) 2.21 0.64 -0.12; Ti(s) -2.08 -0.22 0.16; Ti(s) 0.50 -1.96 -0.10; Ti(s) -0.35 2.36 -0.11; N(s) 0.07 0.21 0.03"}}, "run_times": ["a search for a fragment's poses with the learned potential PET-MAD (110 atoms): 885 s on 16 vCPUs (Intel Xeon).", "a search for a step's saddles with the learned potential PET-MAD (110 atoms): 1,755 s on 16 vCPUs (AMD EPYC).", "rev-vdW-DF2 search for a saddle and its ends in our DFT code, with the learned potential PET-MAD choosing the steps, 2 runs (110 atoms): 726 to 2,873 s each on 16 vCPUs (AMD EPYC, Intel Xeon).", "rev-vdW-DF2 relaxation of a slab in our DFT code (96 atoms): 72 s on 16 vCPUs (Intel Xeon).", "rev-vdW-DF2 single point on a slab in our DFT code, with a search for lower electronic states, 2 runs (96 atoms): 53 to 339 s each on 16 vCPUs (AMD EPYC, Intel Xeon).", "r²SCAN+rVV10 single point on a slab in our DFT code, with a search for lower electronic states, 2 runs (96 to 110 atoms): 141 to 243 s each on 16 vCPUs (AMD EPYC, Intel Xeon).", "optB88-vdW single point on a slab in our DFT code, with a search for lower electronic states, 2 runs (96 to 110 atoms): 53 to 87 s each on 16 vCPUs (AMD EPYC, Intel Xeon).", "RPBE single point on a slab in our DFT code, with a search for lower electronic states, 2 runs (96 to 110 atoms): 43 to 125 s each on 16 vCPUs (AMD EPYC, Intel Xeon).", "searches for saddles and their ends with a learned potential, and not DFT (110 atoms): 19 s on one shared H100.", "rev-vdW-DF2 single point on a slab in our DFT code, with a search for lower electronic states (110 atoms): 717 s on 32 vCPUs (Intel Xeon).", "rev-vdW-DF2 force constants of an adsorbate by finite differences in our DFT code, 3 runs (110 atoms): 870 to 1,569 s each on 16 vCPUs (AMD EPYC, Intel Xeon)."]}